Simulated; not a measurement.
{"formula": "Sc3MgC", "space_group": "P6_3/mmc", "property": "orbital make-up of the electronic states", "method": {"name": "r²SCAN, with Löwdin's projections of the states", "program": "our DFT code", "known_error": "In our tests on 61 crystals, our DFT code and VASP agreed within 0.05 eV on a centre and 1 point on a share nine times in ten, but another choice of orbitals often changes a share by 10 to 60% of itself, and typically moves a centre by 0.1 eV, or by 0.3 for an early metal's d and 0.7 for a metal's p."}, "notes": ["Our DFT code projects the states on free atoms' orbitals, made orthogonal by Löwdin's method, and our own script averages over energy, so counts and shares are approximate.", "A shell's centre is the mean energy of the middle 80% of its filled states, over all its element's atoms, and its marks are the means around their 10% and 90% points. Its count includes its share of the bonds, so a formally empty shell has one too.", "Energies are from the Fermi level, and states are counted down to −17 eV. A shell may have gaps between its marks, so its centre is a mean and needn't be a level. Weight in a distant band can pull a mark far out, and the centre too.", "Densities of states are of both spins, and are converged to about 5%, except beside narrow peaks and in dips. Those at the Fermi level are averaged over about 0.1 eV, so beside a steep edge they take in its tail.", "The rest of the states lies in shells that aren't named, such as most elements' outer s, or in no orbital, as between the atoms. Most metals' empty p shells aren't projected on, so their neighbours' counts and shares take in part of that weight.", "The d shell of Sc is wide enough to take in part of the neighbours' states, so its weight in the filled states and at the Fermi level can be too high."], "caution": "The crystal's structure or ground state is in some doubt; see the notes after the results.", "structure": {"cell": {"a": 6.536, "c": 5.62}, "sites": [["Sc", "6h", 0.8458, 0.6916, 0.25], ["Mg", "2c", "1/3", "2/3", 0.25], ["C", "2a", 0, 0, 0]], "relaxed_in": "r²SCAN", "starting_structure": "a calculated one from the Alexandria database"}, "values": {"filled_shells": {"Sc 3d": {"electrons_per_atom": 1.8, "centre_eV": -1.62, "lower_mark_eV": -5.1, "upper_mark_eV": -0.3}, "C 2p": {"electrons_per_atom": 3.5, "centre_eV": -2.72, "lower_mark_eV": -4.0, "upper_mark_eV": -1.1}}, "states_at_the_fermi_level_per_eV_per_atom": 0.38, "mean_states_per_eV_per_atom_in_ranges_from_the_fermi_level": {"−1.5 to 0 eV": 0.72, "−0.3 to 0 eV": 0.6, "0 to 0.3 eV": 0.56, "0 to 1.5 eV": 0.75}, "shares_at_the_fermi_level_percent": {"Sc 3d": 72, "C 2p": 3, "the rest": 25}, "states_at_the_fermi_level_per_eV_per_atom_of_its_element": {"Sc 3d": 0.46, "C 2p": 0.057}}, "ground_state": {"method": "r²SCAN", "program": "our DFT code", "energy_above_hull_meV_per_atom": 67, "magnetic_order": "ferromagnetic"}, "notes_on_the_results": {"notes": ["Within 1.5 eV of the Fermi level the density of states, per eV and atom and averaged over about 0.1 eV, is highest (1.00) at −0.35 eV. It stays above half of that from −1.38 to −0.12 eV. Within 1.5 eV of the Fermi level it is lowest (0.33) at the lower end of that range.", "The remaining notes are on the crystal's structure and ground state.", "The crystal lies 67 meV per atom above another structure of this formula, one from OQMD in space group Pm-3m.", "DFT often gives a metal weak moments that the real one lacks, so this one's may not be real."]}, "run_times": {"this_property": ["Our DFT code, r²SCAN single point with density of states (10 atoms, 7×7×7 k-mesh, 12×12×12 k-mesh for the density of states, spin-polarised): 42 s on 16 vCPUs (Intel Xeon)."]}}